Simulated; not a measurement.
{"material": "amorphous Sc₀.₉Nd₀.₁O₁.₅ on GaN", "family": "amorphous insulators on GaN and silicon carbide", "design": {"channel": "GaN", "host": "Sc", "guest": "Nd", "share": 0.1, "nitrogen": 0}, "what": "one periodic stack of amorphous Sc₀.₉Nd₀.₁O₁.₅ and GaN(0001), with two interfaces", "formula": "Ga120Nd4Sc40H18N120O75", "method": "Quenched from the melt with the learned potential PET-MAD, and partly relaxed in r²SCAN (our DFT code) with the channel's inner planes held. The barriers use this stack's line-up, HSE06 edges for the channel, and dielectric-dependent PBE0 edges for the vibrating glass. The channel is two mirrored halves, whose backs are capped with hydrogen and face each other across a gap.", "check_against_measurements": {"summary": "Barriers for holes were compared with 18 photoemission values from three groups, mostly of simple oxides on GaN. A change of insulator within one group's values was 0.63 eV off, against 1.03 eV for predicting no change, but among the metal oxides alone it was hardly better than predicting no change. Barriers for electrons failed the same check (1.6 eV off, no better than no change), and oxynitrides, the interface's own dipole and the other properties are unchecked.", "properties": {"barrier for holes": {"bar": "missed, with an error in a change of 0.63 eV, where 0.5 was allowed and predicting no change gives 1.03", "least_change_taken_as_resolved": "0.65 eV"}}, "failed": {"barrier for electrons": "an error in a change of 1.63 eV, against a bar of 0.50 and 1.60 for predicting no change"}}, "known_limit": "Against 12 measured cases on GaN and SiC, ten of this method's conduction edges were within about 0.8 eV, as often high as low. MgO's was about 3 eV too low, and that of an oxide of Al and Ti 1.5 eV too high. So a change in the barrier for electrons between insulators was no better than predicting none. Where our DFT code holds a lanthanide's 4f shell in the core, it uses pslibrary's PAW files with an added f projector. That projector was set by agreement with VASP, so a repeat in VASP isn't wholly independent.", "caveats": ["The learned potential treated Nd as La. DFT has Nd with its 4f shell in the core, so the edges leave out any 4f levels.", "By our own rule, a cell is partly crystallised if its cations' strongest Bragg peak is over half a perfect crystal's. Glassy ones have 0.15 to 0.4 of it, and some lie between.", "The hybrid's gaps of these glasses can miss those of real films by about 2 eV either way. Silica's is 9.9 eV against a measured 8.9 (Afanas'ev and Stesmans, 2000), and MgO's barriers on GaN are 2.3 eV for holes and 0.1 for electrons, against a measured 1.2 and 2.8 (Supardan and colleagues, 2019)."], "quench_ps": 13.8, "partly_crystallised": false, "strongest_bragg_peak_of_the_cations": 0.199, "barriers_ev": {"electrons": 1.487, "holes": 1.191}, "r2scan_gap_at_one_k_point_ev": 2.248, "largest_force_left_ev_angstrom": 0.114, "structure_from_learned_potential": {"lattice_angstrom": [[9.567, 5.524, 0.0], [-9.567, 5.524, 0.0], [0.0, 0.0, 47.374]], "sites_fractional": [["Ga", 0.9987, 0.4949, 0.5933], ["Ga", 0.1689, 0.8321, 0.5853], ["Ga", 0.0063, 0.0019, 0.5908], ["Ga", 0.1682, 0.3318, 0.5917], ["Ga", 0.3379, 0.6624, 0.594], ["Ga", 0.3347, 0.1677, 0.5918], ["Ga", 0.5008, 0.4975, 0.5891], ["Ga", 0.6728, 0.8314, 0.5942], ["Ga", 0.506, 0.9982, 0.5953], ["Ga", 0.6665, 0.3277, 0.5929], ["Ga", 0.8377, 0.6628, 0.5925], ["Ga", 0.8375, 0.1662, 0.5933], ["N", 0.1701, 0.6643, 0.5797], ["N", 0.3379, 0.9995, 0.5797], ["N", 0.1693, 0.1669, 0.5774], ["N", 0.3331, 0.4983, 0.5777], ["N", 0.5039, 0.8299, 0.5805], ["N", 0.5029, 0.3303, 0.5778], ["N", 0.6728, 0.6665, 0.5787], ["N", 0.8357, 0.9974, 0.5794], ["N", 0.6683, 0.1636, 0.5788], ["N", 0.8338, 0.4956, 0.5793], ["N", 0.0021, 0.8319, 0.5775], ["N", 0.0021, 0.333, 0.5785], ["Ga", 0.1672, 0.6641, 0.5372], ["Ga", 0.3364, 0.002, 0.5373], ["Ga", 0.1672, 0.1673, 0.5369], ["Ga", 0.3327, 0.4997, 0.5371], ["Ga", 0.5009, 0.8331, 0.5387], ["Ga", 0.501, 0.3329, 0.5371], ["Ga", 0.6679, 0.6677, 0.5375], ["Ga", 0.8328, 0.9998, 0.5379], ["Ga", 0.6671, 0.1664, 0.538], ["Ga", 0.8329, 0.4988, 0.5379], ["Ga", 0.9987, 0.8331, 0.5363], ["Ga", 0.9998, 0.3327, 0.5377], ["N", 0.0, 0.5, 0.5239], ["N", 0.1667, 0.8333, 0.5239], ["N", 0.0, 0.0, 0.5239], ["N", 0.1667, 0.3333, 0.5239], ["N", 0.3333, 0.6667, 0.5239], ["N", 0.3333, 0.1667, 0.5239], ["N", 0.5, 0.5, 0.5239], ["N", 0.6667, 0.8333, 0.5239], ["N", 0.5, 0.0, 0.5239], ["N", 0.6667, 0.3333, 0.5239], ["N", 0.8333, 0.6667, 0.5239], ["N", 0.8333, 0.1667, 0.5239], ["Ga", 0.0, 0.5, 0.4826], ["Ga", 0.1667, 0.8333, 0.4826], ["Ga", 0.0, 0.0, 0.4826], ["Ga", 0.1667, 0.3333, 0.4826], ["Ga", 0.3333, 0.6667, 0.4826], ["Ga", 0.3333, 0.1667, 0.4826], ["Ga", 0.5, 0.5, 0.4826], ["Ga", 0.6667, 0.8333, 0.4826], ["Ga", 0.5, 0.0, 0.4826], ["Ga", 0.6667, 0.3333, 0.4826], ["Ga", 0.8333, 0.6667, 0.4826], ["Ga", 0.8333, 0.1667, 0.4826], ["N", 0.1667, 0.6667, 0.4691], ["N", 0.3333, 1.0, 0.4691], ["N", 0.1667, 0.1667, 0.4691], ["N", 0.3333, 0.5, 0.4691], ["N", 0.5, 0.8333, 0.4691], ["N", 0.5, 0.3333, 0.4691], ["N", 0.6667, 0.6667, 0.4691], ["N", 0.8333, 1.0, 0.4691], ["N", 0.6667, 0.1667, 0.4691], ["N", 0.8333, 0.5, 0.4691], ["N", 0.0, 0.8333, 0.4691], ["N", 1.0, 0.3333, 0.4691], ["Ga", 0.1667, 0.6667, 0.4278], ["Ga", 0.3333, 1.0, 0.4278], ["Ga", 0.1667, 0.1667, 0.4278], ["Ga", 0.3333, 0.5, 0.4278], ["Ga", 0.5, 0.8333, 0.4278], ["Ga", 0.5, 0.3333, 0.4278], ["Ga", 0.6667, 0.6667, 0.4278], ["Ga", 0.8333, 1.0, 0.4278], ["Ga", 0.6667, 0.1667, 0.4278], ["Ga", 0.8333, 0.5, 0.4278], ["Ga", 0.0, 0.8333, 0.4278], ["Ga", 1.0, 0.3333, 0.4278], ["N", 0.0, 0.5, 0.4143], ["N", 0.1667, 0.8333, 0.4143], ["N", 0.0, 0.0, 0.4143], ["N", 0.1667, 0.3333, 0.4143], ["N", 0.3333, 0.6667, 0.4143], ["N", 0.3333, 0.1667, 0.4143], ["N", 0.5, 0.5, 0.4143], ["N", 0.6667, 0.8333, 0.4143], ["N", 0.5, 0.0, 0.4143], ["N", 0.6667, 0.3333, 0.4143], ["N", 0.8333, 0.6667, 0.4143], ["N", 0.8333, 0.1667, 0.4143], ["Ga", 0.0, 0.5, 0.373], ["Ga", 0.1667, 0.8333, 0.373], ["Ga", 0.0, 0.0, 0.373], ["Ga", 0.1667, 0.3333, 0.373], ["Ga", 0.3333, 0.6667, 0.373], ["Ga", 0.3333, 0.1667, 0.373], ["Ga", 0.5, 0.5, 0.373], ["Ga", 0.6667, 0.8333, 0.373], ["Ga", 0.5, 0.0, 0.373], ["Ga", 0.6667, 0.3333, 0.373], ["Ga", 0.8333, 0.6667, 0.373], ["Ga", 0.8333, 0.1667, 0.373], ["N", 0.1667, 0.6667, 0.3595], ["N", 0.3333, 1.0, 0.3595], ["N", 0.1667, 0.1667, 0.3595], ["N", 0.3333, 0.5, 0.3595], ["N", 0.5, 0.8333, 0.3595], ["N", 0.5, 0.3333, 0.3595], ["N", 0.6667, 0.6667, 0.3595], ["N", 0.8333, 1.0, 0.3595], ["N", 0.6667, 0.1667, 0.3595], ["N", 0.8333, 0.5, 0.3595], ["N", 0.0, 0.8333, 0.3595], ["N", 1.0, 0.3333, 0.3595], ["H", 0.3333, 1.0, 0.3379], ["H", 0.1667, 0.1667, 0.3379], ["H", 0.3333, 0.5, 0.3379], ["H", 0.5, 0.8333, 0.3379], ["H", 0.6667, 0.6667, 0.3379], ["H", 0.6667, 0.1667, 0.3379], ["H", 0.8333, 0.5, 0.3379], ["H", 0.0, 0.8333, 0.3379], ["H", 1.0, 0.3333, 0.3379], ["Ga", 0.0009, 0.4984, 0.9999], ["Ga", 0.1635, 0.8315, 0.0002], ["Ga", 0.9993, 0.9992, 0.0004], ["Ga", 0.1662, 0.3349, 0.9994], ["Ga", 0.3334, 0.6644, 0.0011], ["Ga", 0.332, 0.165, 0.9989], ["Ga", 0.4978, 0.497, 0.9988], ["Ga", 0.6654, 0.8318, 0.0005], ["Ga", 0.4961, 0.9963, 0.0006], ["Ga", 0.6648, 0.332, 0.9995], ["Ga", 0.8271, 0.6661, 0.0014], ["Ga", 0.8327, 0.1647, 0.9997], ["N", 0.1664, 0.666, 0.0138], ["N", 0.3304, 0.9985, 0.0131], ["N", 0.1671, 0.1677, 0.0131], ["N", 0.3331, 0.4974, 0.0137], ["N", 0.4995, 0.8326, 0.0139], ["N", 0.498, 0.3309, 0.0132], ["N", 0.661, 0.664, 0.0141], ["N", 0.8317, 0.9983, 0.0138], ["N", 0.6646, 0.1645, 0.0132], ["N", 0.8326, 0.4989, 0.0129], ["N", 0.9971, 0.8319, 0.0139], ["N", 0.9984, 0.3317, 0.0132], ["Ga", 0.1667, 0.6667, 0.0549], ["Ga", 0.333, 0.0002, 0.0546], ["Ga", 0.1672, 0.1672, 0.0544], ["Ga", 0.3337, 0.4993, 0.0547], ["Ga", 0.5002, 0.8334, 0.055], ["Ga", 0.4997, 0.3331, 0.0544], ["Ga", 0.6654, 0.6661, 0.055], ["Ga", 0.8332, 0.9999, 0.0548], ["Ga", 0.6667, 0.1666, 0.0545], ["Ga", 0.8333, 0.4995, 0.0545], ["Ga", 0.9999, 0.8335, 0.055], ["Ga", 0.0, 0.3331, 0.0546], ["N", 0.0, 0.5, 0.0683], ["N", 0.1667, 0.8333, 0.0683], ["N", 0.0, 0.0, 0.0683], ["N", 0.1667, 0.3333, 0.0683], ["N", 0.3333, 0.6667, 0.0683], ["N", 0.3333, 0.1667, 0.0683], ["N", 0.5, 0.5, 0.0683], ["N", 0.6667, 0.8333, 0.0683], ["N", 0.5, 0.0, 0.0683], ["N", 0.6667, 0.3333, 0.0683], ["N", 0.8333, 0.6667, 0.0683], ["N", 0.8333, 0.1667, 0.0683], ["Ga", 0.0, 0.5, 0.1096], ["Ga", 0.1667, 0.8333, 0.1096], ["Ga", 0.0, 0.0, 0.1096], ["Ga", 0.1667, 0.3333, 0.1096], ["Ga", 0.3333, 0.6667, 0.1096], ["Ga", 0.3333, 0.1667, 0.1096], ["Ga", 0.5, 0.5, 0.1096], ["Ga", 0.6667, 0.8333, 0.1096], ["Ga", 0.5, 0.0, 0.1096], ["Ga", 0.6667, 0.3333, 0.1096], ["Ga", 0.8333, 0.6667, 0.1096], ["Ga", 0.8333, 0.1667, 0.1096], ["N", 0.1667, 0.6667, 0.1232], ["N", 0.3333, 1.0, 0.1232], ["N", 0.1667, 0.1667, 0.1232], ["N", 0.3333, 0.5, 0.1232], ["N", 0.5, 0.8333, 0.1232], ["N", 0.5, 0.3333, 0.1232], ["N", 0.6667, 0.6667, 0.1232], ["N", 0.8333, 1.0, 0.1232], ["N", 0.6667, 0.1667, 0.1232], ["N", 0.8333, 0.5, 0.1232], ["N", 0.0, 0.8333, 0.1232], ["N", 1.0, 0.3333, 0.1232], ["Ga", 0.1667, 0.6667, 0.1645], ["Ga", 0.3333, 1.0, 0.1645], ["Ga", 0.1667, 0.1667, 0.1645], ["Ga", 0.3333, 0.5, 0.1645], ["Ga", 0.5, 0.8333, 0.1645], ["Ga", 0.5, 0.3333, 0.1645], ["Ga", 0.6667, 0.6667, 0.1645], ["Ga", 0.8333, 1.0, 0.1645], ["Ga", 0.6667, 0.1667, 0.1645], ["Ga", 0.8333, 0.5, 0.1645], ["Ga", 0.0, 0.8333, 0.1645], ["Ga", 1.0, 0.3333, 0.1645], ["N", 0.0, 0.5, 0.178], ["N", 0.1667, 0.8333, 0.178], ["N", 0.0, 0.0, 0.178], ["N", 0.1667, 0.3333, 0.178], ["N", 0.3333, 0.6667, 0.178], ["N", 0.3333, 0.1667, 0.178], ["N", 0.5, 0.5, 0.178], ["N", 0.6667, 0.8333, 0.178], ["N", 0.5, 0.0, 0.178], ["N", 0.6667, 0.3333, 0.178], ["N", 0.8333, 0.6667, 0.178], ["N", 0.8333, 0.1667, 0.178], ["Ga", 0.0, 0.5, 0.2193], ["Ga", 0.1667, 0.8333, 0.2193], ["Ga", 0.0, 0.0, 0.2193], ["Ga", 0.1667, 0.3333, 0.2193], ["Ga", 0.3333, 0.6667, 0.2193], ["Ga", 0.3333, 0.1667, 0.2193], ["Ga", 0.5, 0.5, 0.2193], ["Ga", 0.6667, 0.8333, 0.2193], ["Ga", 0.5, 0.0, 0.2193], ["Ga", 0.6667, 0.3333, 0.2193], ["Ga", 0.8333, 0.6667, 0.2193], ["Ga", 0.8333, 0.1667, 0.2193], ["N", 0.1667, 0.6667, 0.2328], ["N", 0.3333, 1.0, 0.2328], ["N", 0.1667, 0.1667, 0.2328], ["N", 0.3333, 0.5, 0.2328], ["N", 0.5, 0.8333, 0.2328], ["N", 0.5, 0.3333, 0.2328], ["N", 0.6667, 0.6667, 0.2328], ["N", 0.8333, 1.0, 0.2328], ["N", 0.6667, 0.1667, 0.2328], ["N", 0.8333, 0.5, 0.2328], ["N", 0.0, 0.8333, 0.2328], ["N", 1.0, 0.3333, 0.2328], ["H", 0.3333, 1.0, 0.2543], ["H", 0.1667, 0.1667, 0.2543], ["H", 0.3333, 0.5, 0.2543], ["H", 0.5, 0.8333, 0.2543], ["H", 0.6667, 0.6667, 0.2543], ["H", 0.6667, 0.1667, 0.2543], ["H", 0.8333, 0.5, 0.2543], ["H", 0.0, 0.8333, 0.2543], ["H", 1.0, 0.3333, 0.2543], ["O", 0.8824, 0.686, 0.6304], ["O", 0.1728, 0.3759, 0.6884], ["O", 0.3212, 0.7766, 0.9147], ["O", 0.623, 0.302, 0.8066], ["O", 0.5967, 0.6936, 0.775], ["O", 0.6715, 0.9332, 0.7408], ["O", 0.544, 0.7138, 0.8505], ["O", 0.819, 0.1519, 0.9606], ["O", 0.5264, 0.1702, 0.9125], ["Sc", 0.4395, 0.2971, 0.8169], ["Sc", 0.8398, 0.002, 0.938], ["O", 0.0286, 0.9998, 0.6294], ["Sc", 0.1403, 0.2939, 0.8249], ["O", 0.8116, 0.8714, 0.8528], ["O", 0.6434, 0.4973, 0.9096], ["Nd", 0.2885, 0.9566, 0.9246], ["O", 0.5692, 0.5189, 0.6782], ["Sc", 0.9663, 0.9588, 0.8833], ["Sc", 0.5143, 0.6507, 0.6527], ["O", 0.0116, 0.5053, 0.632], ["O", 0.8376, 0.1708, 0.6313], ["O", 0.5204, 0.1917, 0.723], ["Nd", 0.4803, 0.5101, 0.8735], ["Sc", 0.9765, 0.8918, 0.7135], ["Sc", 0.2038, 0.1495, 0.7707], ["O", 0.3258, 0.1643, 0.9591], ["O", 0.1114, 0.6178, 0.749], ["O", 0.9774, 0.0416, 0.7478], ["O", 0.7604, 0.7539, 0.7262], ["Sc", 0.5011, 0.3286, 0.9364], ["O", 0.964, 0.2951, 0.7389], ["Sc", 0.5614, 0.7249, 0.7338], ["O", 0.3433, 0.5557, 0.7407], ["Sc", 0.8766, 0.843, 0.6503], ["Sc", 0.928, 0.6027, 0.7662], ["O", 0.8036, 0.4482, 0.688], ["O", 0.2388, 0.2475, 0.7316], ["O", 0.8016, 0.838, 0.9093], ["Sc", 0.3251, 0.1341, 0.7146], ["O", 0.0031, 0.0202, 0.9619], ["O", 0.5204, 0.6845, 0.91], ["O", 0.7981, 0.9321, 0.7961], ["Sc", 0.9494, 0.5941, 0.6633], ["O", 0.3296, 0.1885, 0.6299], ["O", 0.6663, 0.8271, 0.9609], ["Sc", 0.203, 0.8478, 0.7421], ["O", 0.2816, 0.0346, 0.7586], ["O", 0.649, 0.3107, 0.9606], ["O", 0.1785, 0.935, 0.7075], ["Sc", 0.6616, 0.6617, 0.9369], ["O", 0.4962, 0.4953, 0.6275], ["Nd", 0.5995, 0.1702, 0.8662], ["O", 0.2236, 0.4209, 0.7902], ["O", 0.8982, 0.7365, 0.6839], ["Sc", 0.8172, 0.8065, 0.768], ["O", 0.8162, 0.6675, 0.9622], ["Sc", 0.1625, 0.1879, 0.9409], ["Sc", 0.8491, 0.0471, 0.8316], ["Sc", 0.5705, 0.0265, 0.7256], ["O", 0.3457, 0.2567, 0.6813], ["O", 0.0071, 0.1174, 0.9112], ["O", 0.2238, 0.1791, 0.8125], ["O", 0.8128, 0.6515, 0.7939], ["Sc", 0.5923, 0.29, 0.7616], ["O", 0.2537, 0.3807, 0.8591], ["Sc", 0.8062, 0.5409, 0.8847], ["O", 0.5387, 0.4988, 0.7334], ["O", 0.4199, 0.3027, 0.7738], ["O", 0.5152, 0.4924, 0.96], ["O", 0.325, 0.2965, 0.9108], ["Sc", 0.502, 0.3477, 0.6501], ["O", 0.144, 0.8241, 0.9612], ["Sc", 0.804, 0.3173, 0.718], ["O", 0.9481, 0.4894, 0.797], ["Sc", 0.6741, 0.7039, 0.8226], ["O", 0.1217, 0.6057, 0.6825], ["O", 0.7678, 0.4553, 0.7435], ["O", 0.1684, 0.3479, 0.96], ["Sc", 0.8298, 0.0933, 0.7657], ["O", 0.4361, 0.6525, 0.6921], ["Sc", 0.7872, 0.475, 0.8217], ["O", 0.3391, 0.6339, 0.6329], ["Nd", 0.189, 0.5321, 0.9303], ["O", 0.0319, 0.1241, 0.853], ["Sc", 0.1618, 0.4882, 0.6532], ["O", 0.4881, 0.9829, 0.9607], ["O", 0.997, 0.7971, 0.7511], ["Sc", 0.2396, 0.1958, 0.8742], ["O", 0.6493, 0.3141, 0.6324], ["Sc", 0.0571, 0.2087, 0.7144], ["O", 0.6896, 0.8072, 0.6341], ["O", 0.4313, 0.2469, 0.858], ["Sc", 0.7131, 0.5603, 0.7086], ["Sc", 0.0638, 0.4264, 0.7739], ["O", 0.6894, 0.0314, 0.8542], ["O", 0.7381, 0.5915, 0.8499], ["Sc", 0.1656, 0.1749, 0.6527], ["Sc", 0.3806, 0.4402, 0.7058], ["O", 0.9817, 0.6395, 0.9058], ["O", 0.5223, 0.0041, 0.6331], ["O", 0.3758, 0.8414, 0.7265], ["O", 0.7095, 0.1425, 0.6945], ["Sc", 0.974, 0.6586, 0.9461], ["O", 0.7906, 0.3853, 0.8603], ["O", 0.1618, 0.9966, 0.8884], ["O", 0.5017, 0.4955, 0.8167], ["O", 0.0112, 0.0512, 0.6857], ["O", 0.1583, 0.3244, 0.6306], ["Sc", 0.6532, 0.8583, 0.8798], ["Sc", 0.4921, 0.8171, 0.9375], ["Sc", 0.2573, 0.6368, 0.7146], ["O", 0.951, 0.2196, 0.8003], ["O", 0.6965, 0.1762, 0.7552], ["O", 0.3446, 0.66, 0.9625], ["Sc", 0.4296, 0.4964, 0.7741], ["Sc", 0.6824, 0.1586, 0.651], ["O", 0.0174, 0.5153, 0.9605], ["Sc", 0.6503, 0.1446, 0.9421], ["O", 0.657, 0.9916, 0.9149]]}, "structure_after_r2scan": {"lattice_angstrom": [[9.567, 5.524, 0.0], [-9.567, 5.524, 0.0], [0.0, 0.0, 47.374]], "sites_fractional": [["Ga", 0.9977, 0.4968, 0.5936], ["Ga", 0.1689, 0.834, 0.5856], ["Ga", 0.0064, 0.0038, 0.591], ["Ga", 0.1679, 0.3345, 0.5928], ["Ga", 0.3371, 0.6644, 0.5939], ["Ga", 0.3352, 0.17, 0.5925], ["Ga", 0.5005, 0.4998, 0.5895], ["Ga", 0.6718, 0.8332, 0.5939], ["Ga", 0.5053, 0.9999, 0.5953], ["Ga", 0.6658, 0.3298, 0.5935], ["Ga", 0.837, 0.6648, 0.5922], ["Ga", 0.8367, 0.1679, 0.5937], ["N", 0.1692, 0.6656, 0.5798], ["N", 0.3376, 0.0018, 0.5798], ["N", 0.1696, 0.1699, 0.5781], ["N", 0.3324, 0.4996, 0.578], ["N", 0.5032, 0.8317, 0.5804], ["N", 0.5028, 0.3328, 0.5781], ["N", 0.6721, 0.6682, 0.5787], ["N", 0.8359, 0.9995, 0.5795], ["N", 0.6681, 0.1659, 0.579], ["N", 0.8332, 0.4973, 0.5794], ["N", 0.0021, 0.834, 0.5777], ["N", 0.0021, 0.3348, 0.579], ["Ga", 0.167, 0.6643, 0.5374], ["Ga", 0.3365, 0.0025, 0.5374], ["Ga", 0.1673, 0.168, 0.5373], ["Ga", 0.3324, 0.4995, 0.5373], ["Ga", 0.5008, 0.8334, 0.5386], ["Ga", 0.5011, 0.3332, 0.5374], ["Ga", 0.6677, 0.6677, 0.5376], ["Ga", 0.8329, 0.0002, 0.538], ["Ga", 0.6671, 0.1669, 0.5382], ["Ga", 0.8328, 0.4988, 0.538], ["Ga", 0.9987, 0.8334, 0.5365], ["Ga", 1.0, 0.333, 0.538], ["N", 0.0, 0.5, 0.5239], ["N", 0.1667, 0.8333, 0.5239], ["N", 0.0, 0.0, 0.5239], ["N", 0.1667, 0.3333, 0.5239], ["N", 0.3333, 0.6667, 0.5239], ["N", 0.3333, 0.1667, 0.5239], ["N", 0.5, 0.5, 0.5239], ["N", 0.6667, 0.8333, 0.5239], ["N", 0.5, 0.0, 0.5239], ["N", 0.6667, 0.3333, 0.5239], ["N", 0.8333, 0.6667, 0.5239], ["N", 0.8333, 0.1667, 0.5239], ["Ga", 0.0, 0.5, 0.4826], ["Ga", 0.1667, 0.8333, 0.4826], ["Ga", 0.0, 0.0, 0.4826], ["Ga", 0.1667, 0.3333, 0.4826], ["Ga", 0.3333, 0.6667, 0.4826], ["Ga", 0.3333, 0.1667, 0.4826], ["Ga", 0.5, 0.5, 0.4826], ["Ga", 0.6667, 0.8333, 0.4826], ["Ga", 0.5, 0.0, 0.4826], ["Ga", 0.6667, 0.3333, 0.4826], ["Ga", 0.8333, 0.6667, 0.4826], ["Ga", 0.8333, 0.1667, 0.4826], ["N", 0.1667, 0.6667, 0.4691], ["N", 0.3333, 1.0, 0.4691], ["N", 0.1667, 0.1667, 0.4691], ["N", 0.3333, 0.5, 0.4691], ["N", 0.5, 0.8333, 0.4691], ["N", 0.5, 0.3333, 0.4691], ["N", 0.6667, 0.6667, 0.4691], ["N", 0.8333, 1.0, 0.4691], ["N", 0.6667, 0.1667, 0.4691], ["N", 0.8333, 0.5, 0.4691], ["N", 0.0, 0.8333, 0.4691], ["N", 1.0, 0.3333, 0.4691], ["Ga", 0.1667, 0.6667, 0.4278], ["Ga", 0.3333, 1.0, 0.4278], ["Ga", 0.1667, 0.1667, 0.4278], ["Ga", 0.3333, 0.5, 0.4278], ["Ga", 0.5, 0.8333, 0.4278], ["Ga", 0.5, 0.3333, 0.4278], ["Ga", 0.6667, 0.6667, 0.4278], ["Ga", 0.8333, 1.0, 0.4278], ["Ga", 0.6667, 0.1667, 0.4278], ["Ga", 0.8333, 0.5, 0.4278], ["Ga", 0.0, 0.8333, 0.4278], ["Ga", 1.0, 0.3333, 0.4278], ["N", 0.0, 0.5, 0.4143], ["N", 0.1667, 0.8333, 0.4143], ["N", 0.0, 0.0, 0.4143], ["N", 0.1667, 0.3333, 0.4143], ["N", 0.3333, 0.6667, 0.4143], ["N", 0.3333, 0.1667, 0.4143], ["N", 0.5, 0.5, 0.4143], ["N", 0.6667, 0.8333, 0.4143], ["N", 0.5, 0.0, 0.4143], ["N", 0.6667, 0.3333, 0.4143], ["N", 0.8333, 0.6667, 0.4143], ["N", 0.8333, 0.1667, 0.4143], ["Ga", 0.0, 0.5, 0.373], ["Ga", 0.1667, 0.8333, 0.373], ["Ga", 0.0, 0.0, 0.373], ["Ga", 0.1667, 0.3333, 0.373], ["Ga", 0.3333, 0.6667, 0.373], ["Ga", 0.3333, 0.1667, 0.373], ["Ga", 0.5, 0.5, 0.373], ["Ga", 0.6667, 0.8333, 0.373], ["Ga", 0.5, 0.0, 0.373], ["Ga", 0.6667, 0.3333, 0.373], ["Ga", 0.8333, 0.6667, 0.373], ["Ga", 0.8333, 0.1667, 0.373], ["N", 0.1667, 0.6667, 0.3595], ["N", 0.3333, 1.0, 0.3595], ["N", 0.1667, 0.1667, 0.3595], ["N", 0.3333, 0.5, 0.3595], ["N", 0.5, 0.8333, 0.3595], ["N", 0.5, 0.3333, 0.3595], ["N", 0.6667, 0.6667, 0.3595], ["N", 0.8333, 1.0, 0.3595], ["N", 0.6667, 0.1667, 0.3595], ["N", 0.8333, 0.5, 0.3595], ["N", 0.0, 0.8333, 0.3595], ["N", 1.0, 0.3333, 0.3595], ["H", 0.3333, 1.0, 0.3379], ["H", 0.1667, 0.1667, 0.3379], ["H", 0.3333, 0.5, 0.3379], ["H", 0.5, 0.8333, 0.3379], ["H", 0.6667, 0.6667, 0.3379], ["H", 0.6667, 0.1667, 0.3379], ["H", 0.8333, 0.5, 0.3379], ["H", 0.0, 0.8333, 0.3379], ["H", 1.0, 0.3333, 0.3379], ["Ga", 0.0019, 0.5011, 0.9981], ["Ga", 0.1642, 0.8348, 0.0004], ["Ga", 0.9986, 0.0006, 0.0001], ["Ga", 0.1657, 0.3344, 0.9996], ["Ga", 0.3339, 0.6658, 0.0019], ["Ga", 0.3315, 0.1669, 0.9982], ["Ga", 0.4978, 0.4993, 0.999], ["Ga", 0.6651, 0.8335, 0.0007], ["Ga", 0.4956, 0.9985, 0.0006], ["Ga", 0.6638, 0.3339, 0.9991], ["Ga", 0.8279, 0.6676, 0.0007], ["Ga", 0.8313, 0.167, 0.0], ["N", 0.1659, 0.6677, 0.0134], ["N", 0.3308, 0.0015, 0.0131], ["N", 0.167, 0.1678, 0.0131], ["N", 0.3325, 0.4978, 0.014], ["N", 0.4998, 0.8352, 0.0141], ["N", 0.4972, 0.3323, 0.013], ["N", 0.6623, 0.6659, 0.014], ["N", 0.8317, 0.0006, 0.0138], ["N", 0.6635, 0.1667, 0.0133], ["N", 0.8335, 0.5003, 0.0122], ["N", 0.9967, 0.8334, 0.0138], ["N", 0.9986, 0.3348, 0.0127], ["Ga", 0.1661, 0.6665, 0.0546], ["Ga", 0.333, 0.0008, 0.0545], ["Ga", 0.1673, 0.1671, 0.0543], ["Ga", 0.3336, 0.4991, 0.0548], ["Ga", 0.5004, 0.834, 0.0551], ["Ga", 0.4994, 0.333, 0.0542], ["Ga", 0.6658, 0.6663, 0.0549], ["Ga", 0.8333, 0.0002, 0.0547], ["Ga", 0.6663, 0.1669, 0.0545], ["Ga", 0.8336, 0.4997, 0.054], ["Ga", 0.9995, 0.8336, 0.0548], ["Ga", 0.0, 0.3339, 0.0543], ["N", 0.0, 0.5, 0.0683], ["N", 0.1667, 0.8333, 0.0683], ["N", 0.0, 0.0, 0.0683], ["N", 0.1667, 0.3333, 0.0683], ["N", 0.3333, 0.6667, 0.0683], ["N", 0.3333, 0.1667, 0.0683], ["N", 0.5, 0.5, 0.0683], ["N", 0.6667, 0.8333, 0.0683], ["N", 0.5, 0.0, 0.0683], ["N", 0.6667, 0.3333, 0.0683], ["N", 0.8333, 0.6667, 0.0683], ["N", 0.8333, 0.1667, 0.0683], ["Ga", 0.0, 0.5, 0.1096], ["Ga", 0.1667, 0.8333, 0.1096], ["Ga", 0.0, 0.0, 0.1096], ["Ga", 0.1667, 0.3333, 0.1096], ["Ga", 0.3333, 0.6667, 0.1096], ["Ga", 0.3333, 0.1667, 0.1096], ["Ga", 0.5, 0.5, 0.1096], ["Ga", 0.6667, 0.8333, 0.1096], ["Ga", 0.5, 0.0, 0.1096], ["Ga", 0.6667, 0.3333, 0.1096], ["Ga", 0.8333, 0.6667, 0.1096], ["Ga", 0.8333, 0.1667, 0.1096], ["N", 0.1667, 0.6667, 0.1232], ["N", 0.3333, 1.0, 0.1232], ["N", 0.1667, 0.1667, 0.1232], ["N", 0.3333, 0.5, 0.1232], ["N", 0.5, 0.8333, 0.1232], ["N", 0.5, 0.3333, 0.1232], ["N", 0.6667, 0.6667, 0.1232], ["N", 0.8333, 1.0, 0.1232], ["N", 0.6667, 0.1667, 0.1232], ["N", 0.8333, 0.5, 0.1232], ["N", 0.0, 0.8333, 0.1232], ["N", 1.0, 0.3333, 0.1232], ["Ga", 0.1667, 0.6667, 0.1645], ["Ga", 0.3333, 1.0, 0.1645], ["Ga", 0.1667, 0.1667, 0.1645], ["Ga", 0.3333, 0.5, 0.1645], ["Ga", 0.5, 0.8333, 0.1645], ["Ga", 0.5, 0.3333, 0.1645], ["Ga", 0.6667, 0.6667, 0.1645], ["Ga", 0.8333, 1.0, 0.1645], ["Ga", 0.6667, 0.1667, 0.1645], ["Ga", 0.8333, 0.5, 0.1645], ["Ga", 0.0, 0.8333, 0.1645], ["Ga", 1.0, 0.3333, 0.1645], ["N", 0.0, 0.5, 0.178], ["N", 0.1667, 0.8333, 0.178], ["N", 0.0, 0.0, 0.178], ["N", 0.1667, 0.3333, 0.178], ["N", 0.3333, 0.6667, 0.178], ["N", 0.3333, 0.1667, 0.178], ["N", 0.5, 0.5, 0.178], ["N", 0.6667, 0.8333, 0.178], ["N", 0.5, 0.0, 0.178], ["N", 0.6667, 0.3333, 0.178], ["N", 0.8333, 0.6667, 0.178], ["N", 0.8333, 0.1667, 0.178], ["Ga", 0.0, 0.5, 0.2193], ["Ga", 0.1667, 0.8333, 0.2193], ["Ga", 0.0, 0.0, 0.2193], ["Ga", 0.1667, 0.3333, 0.2193], ["Ga", 0.3333, 0.6667, 0.2193], ["Ga", 0.3333, 0.1667, 0.2193], ["Ga", 0.5, 0.5, 0.2193], ["Ga", 0.6667, 0.8333, 0.2193], ["Ga", 0.5, 0.0, 0.2193], ["Ga", 0.6667, 0.3333, 0.2193], ["Ga", 0.8333, 0.6667, 0.2193], ["Ga", 0.8333, 0.1667, 0.2193], ["N", 0.1667, 0.6667, 0.2328], ["N", 0.3333, 1.0, 0.2328], ["N", 0.1667, 0.1667, 0.2328], ["N", 0.3333, 0.5, 0.2328], ["N", 0.5, 0.8333, 0.2328], ["N", 0.5, 0.3333, 0.2328], ["N", 0.6667, 0.6667, 0.2328], ["N", 0.8333, 1.0, 0.2328], ["N", 0.6667, 0.1667, 0.2328], ["N", 0.8333, 0.5, 0.2328], ["N", 0.0, 0.8333, 0.2328], ["N", 1.0, 0.3333, 0.2328], ["H", 0.3333, 1.0, 0.2543], ["H", 0.1667, 0.1667, 0.2543], ["H", 0.3333, 0.5, 0.2543], ["H", 0.5, 0.8333, 0.2543], ["H", 0.6667, 0.6667, 0.2543], ["H", 0.6667, 0.1667, 0.2543], ["H", 0.8333, 0.5, 0.2543], ["H", 0.0, 0.8333, 0.2543], ["H", 1.0, 0.3333, 0.2543], ["O", 0.8786, 0.6898, 0.6303], ["O", 0.1779, 0.4112, 0.692], ["O", 0.3098, 0.7729, 0.9169], ["O", 0.6252, 0.3217, 0.8084], ["O", 0.5982, 0.7108, 0.7756], ["O", 0.6719, 0.9508, 0.7415], ["O", 0.5402, 0.7318, 0.8511], ["O", 0.8105, 0.1548, 0.9614], ["O", 0.5224, 0.1752, 0.9115], ["Sc", 0.4396, 0.3157, 0.8176], ["Sc", 0.8324, 0.0069, 0.939], ["O", 0.0274, 0.0034, 0.6298], ["Sc", 0.1405, 0.3077, 0.8251], ["O", 0.8098, 0.889, 0.8537], ["O", 0.6383, 0.5057, 0.9089], ["Nd", 0.2932, 0.9653, 0.9257], ["O", 0.5701, 0.5318, 0.6785], ["Sc", 0.9655, 0.9711, 0.8851], ["Sc", 0.5126, 0.6597, 0.653], ["O", 0.0077, 0.5103, 0.6324], ["O", 0.8342, 0.173, 0.6316], ["O", 0.5239, 0.2115, 0.7236], ["Nd", 0.4812, 0.5269, 0.8735], ["Sc", 0.9767, 0.912, 0.7138], ["Sc", 0.2054, 0.168, 0.7711], ["O", 0.3241, 0.1671, 0.9581], ["O", 0.1103, 0.632, 0.7488], ["O", 0.9815, 0.0624, 0.7482], ["O", 0.7619, 0.7727, 0.7266], ["Sc", 0.4972, 0.3369, 0.9357], ["O", 0.9581, 0.3087, 0.7397], ["Sc", 0.5617, 0.7433, 0.7341], ["O", 0.3475, 0.5775, 0.7415], ["Sc", 0.8721, 0.8452, 0.6497], ["Sc", 0.9289, 0.6193, 0.7664], ["O", 0.8027, 0.4638, 0.6889], ["O", 0.2439, 0.27, 0.7323], ["O", 0.7957, 0.8459, 0.9095], ["Sc", 0.3271, 0.1529, 0.7154], ["O", 0.9983, 0.0228, 0.9619], ["O", 0.514, 0.6869, 0.9106], ["O", 0.7984, 0.9493, 0.7968], ["Sc", 0.9479, 0.6049, 0.6635], ["O", 0.3326, 0.1937, 0.6305], ["O", 0.6641, 0.8302, 0.9613], ["Sc", 0.2024, 0.8642, 0.7418], ["O", 0.2823, 0.0516, 0.7584], ["O", 0.6421, 0.313, 0.9604], ["O", 0.179, 0.9557, 0.7077], ["Sc", 0.6618, 0.6686, 0.9371], ["O", 0.4957, 0.502, 0.6278], ["Nd", 0.6099, 0.2032, 0.8662], ["O", 0.2206, 0.4285, 0.7895], ["O", 0.8993, 0.7525, 0.6841], ["Sc", 0.8179, 0.8231, 0.7686], ["O", 0.8207, 0.6712, 0.9616], ["Sc", 0.1559, 0.1825, 0.939], ["Sc", 0.8492, 0.0641, 0.8329], ["Sc", 0.5669, 0.0402, 0.7264], ["O", 0.3432, 0.2735, 0.6815], ["O", 0.9913, 0.1262, 0.9117], ["O", 0.225, 0.1929, 0.8128], ["O", 0.8155, 0.6695, 0.7945], ["Sc", 0.5943, 0.3052, 0.7631], ["O", 0.2559, 0.3966, 0.8587], ["Sc", 0.8059, 0.5724, 0.8844], ["O", 0.5407, 0.5184, 0.7339], ["O", 0.4225, 0.3193, 0.7743], ["O", 0.5171, 0.4981, 0.9603], ["O", 0.3227, 0.3249, 0.9112], ["Sc", 0.5029, 0.3578, 0.651], ["O", 0.148, 0.8385, 0.9617], ["Sc", 0.7962, 0.329, 0.7185], ["O", 0.949, 0.5077, 0.7973], ["Sc", 0.6674, 0.7221, 0.8227], ["O", 0.1225, 0.6246, 0.6817], ["O", 0.7659, 0.4704, 0.7442], ["O", 0.1677, 0.3421, 0.9606], ["Sc", 0.8294, 0.1095, 0.7664], ["O", 0.4427, 0.6713, 0.6925], ["Sc", 0.7901, 0.4977, 0.8223], ["O", 0.3372, 0.64, 0.6329], ["Nd", 0.2054, 0.5288, 0.9319], ["O", 0.0358, 0.137, 0.8539], ["Sc", 0.1601, 0.4998, 0.6538], ["O", 0.4835, 0.9875, 0.9608], ["O", 0.9972, 0.8139, 0.751], ["Sc", 0.2419, 0.2165, 0.8749], ["O", 0.648, 0.319, 0.6329], ["Sc", 0.0615, 0.2315, 0.7155], ["O", 0.6866, 0.8122, 0.6336], ["O", 0.434, 0.2659, 0.8588], ["Sc", 0.7144, 0.578, 0.7093], ["Sc", 0.0614, 0.4407, 0.7744], ["O", 0.6894, 0.0534, 0.8552], ["O", 0.7249, 0.6061, 0.8498], ["Sc", 0.1664, 0.178, 0.6528], ["Sc", 0.3838, 0.4591, 0.7062], ["O", 0.9775, 0.6972, 0.9043], ["O", 0.5187, 0.0072, 0.6331], ["O", 0.3744, 0.8565, 0.7266], ["O", 0.7039, 0.1542, 0.6949], ["Sc", 0.9844, 0.6753, 0.9446], ["O", 0.7996, 0.4162, 0.8615], ["O", 0.1659, 0.0316, 0.8963], ["O", 0.4961, 0.5129, 0.817], ["O", 0.0194, 0.0771, 0.6869], ["O", 0.1595, 0.3317, 0.6321], ["Sc", 0.6512, 0.8742, 0.8802], ["Sc", 0.4862, 0.8195, 0.9378], ["Sc", 0.255, 0.6483, 0.7144], ["O", 0.9502, 0.2361, 0.8013], ["O", 0.6925, 0.189, 0.7565], ["O", 0.3536, 0.6609, 0.9639], ["Sc", 0.4296, 0.513, 0.7742], ["Sc", 0.6786, 0.1612, 0.6512], ["O", 0.0247, 0.525, 0.9583], ["Sc", 0.6454, 0.1489, 0.9417], ["O", 0.65, 0.9943, 0.916]]}, "definitions": "The barrier for holes is the channel's valence edge less the insulator's, and that for electrons is the insulator's conduction edge less the channel's. By our own rule, the glass's valence edge passes over one filled level for every 20 anions, which in oxides usually puts it 0.2 to 0.7 eV under the highest, and with nitrogen can put it further. Its conduction edge passes over up to as many empty levels that are spread over fewer than ten atoms.", "run_times": ["r²SCAN and HSE06 on the channel's crystal in our DFT code (4 atoms): 11 s on 16 vCPUs (Intel Xeon).", "melt, quench and vibrations of the glass with PET-MAD, 6 runs (105 atoms): 1,794 to 2,549 s each on 4 vCPUs (AMD EPYC).", "r²SCAN relaxation of the glass in our DFT code, 6 runs (105 atoms): 248 to 727 s each on 16 vCPUs (Intel Xeon).", "levels of the glass in our DFT code, once with HSE06 and twice with dielectric-dependent PBE0, 6 runs (105 atoms): 400 to 951 s each on 16 vCPUs (Intel Xeon).", "melt and quench of the insulator on the channel with PET-MAD, 10 runs (287 atoms): 854 to 2,397 s each on 16 vCPUs (AMD EPYC, Intel Xeon).", "r²SCAN relaxation of the stack in our DFT code, 10 runs (377 atoms): 434 to 1,549 s each on 16 vCPUs (Intel Xeon)."]}